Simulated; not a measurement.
{"formula": "Cr2Pd9Cu", "space_group": "P4/mmm", "property": "magnetic moments under pressure", "method": {"name": "r²SCAN, from cells of slightly less and more volume with the shape and atoms relaxed, at 0 K", "program": "dft", "known_error": "In our tests of r²SCAN on three strongly magnetic metals, the net moment's fall with pressure was within 12% of the measured one in two of them, but three times too small in YFe₂, and in 29 crystals whose d ln m/d ln V was 1 or more, another meta-GGA found no magnetic order in half, and typically differed by a factor of two in the rest."}, "notes": ["The remaining notes are on the crystal's structure and ground state.", "r²SCAN puts the magnetic metals Cr, Fe and Co too low in energy beside many of their compounds, so one that has been made can seem unstable, most of all where that element is among its competing phases.", "r²SCAN can give a metal moments that are too large, or that the real one lacks, and can choose the wrong order."], "values": {"log_moment_slope_with_log_volume": 0.59, "hydrostatic_bulk_modulus_GPa": 171}, "structure": {"cell": {"a": 3.879, "c": 11.602}, "sites": [["Cr", "2g", 0, 0, 0.3308], ["Pd", "1c", 0.5, 0.5, 0], ["Pd", "2e", 0, 0.5, 0.5], ["Pd", "2h", 0.5, 0.5, 0.3321], ["Pd", "4i", 0, 0.5, 0.1643], ["Cu", "1a", 0, 0, 0]], "relaxed_in": "r²SCAN", "starting_structure": "a calculated one from the Alexandria database"}, "ground_state": {"method": "r²SCAN", "program": "dft", "energy_above_hull_meV_per_atom": 6, "magnetic_order": "antiferromagnetic"}, "notes_on_the_results": {"notes": ["With 2% less and more volume (steps of 0.02 in ln V), and the shape and atoms relaxed, in the same magnetic order, the pressure changes by +3.60 and −3.23 GPa, which is a bulk modulus of 171 GPa. Each 1% of volume changes a by 0.33% and c by 0.34%.", "The integral of the spin density's size, which is 0.66 μB per atom, changes by −1.19% when squeezed and by +1.16% when stretched, so d ln m/d ln V is 0.59."]}, "run_times": {"this_property": ["r²SCAN relaxation in a fixed cell, 7 runs (24 atoms, 294 k-points, spin-polarised): from 40 s to 2.2 min (both of those: 3 steps) on 16 vCPUs, summing to 9.4 min."]}}